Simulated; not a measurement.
{"formula": "Na3MnAs2", "space_group": "Ibam", "property": "electric field gradients and quadrupole couplings", "method": {"name": "r²SCAN", "program": "dft", "known_error": "In our tests on 74 crystals, none a known magnet or with a U, 83 quadrupole couplings lay typically 10% from the measured ones, but small ones can be far off, and in four salts with nearly degenerate d orbitals Fe's Mössbauer splittings were mostly 1.6 to 3 times too large."}, "notes": ["The gradients are for atoms at rest. Vzz is the tensor's principal value of largest size. A coupling is the size of eQVzz/h, for the isotope's tabulated quadrupole moment Q (Stone, IAEA, INDC(NDS)-0833, 2021). A site's number counts its element's sites in the structure's order.", "The gradients are those of the magnetic state, whose order, uneven filling of the orbitals or slight distortion can give a site a gradient or an asymmetry that the structure's symmetry forbids. Where it makes a site's atoms differ, the largest is given. An NQR line leaves out the hyperfine field of that order, which would split it.", "The remaining notes are on the crystal's structure and ground state.", "r²SCAN can give a metal moments that are too large, or that the real one lacks, and can choose the wrong order."], "values": {"sites": {"Na1": {"Vzz_1e21_V_per_m2": -1.02, "asymmetry": 0.18, "isotope": "23Na", "quadrupole_coupling_size_MHz": 2.56, "highest_NQR_line_MHz": 1.29}, "Na2": {"Vzz_1e21_V_per_m2": -1.06, "asymmetry": 0.64, "isotope": "23Na", "quadrupole_coupling_size_MHz": 2.67, "highest_NQR_line_MHz": 1.42}, "Mn": {"Vzz_1e21_V_per_m2": -1.41, "asymmetry": 0.46, "isotope": "55Mn", "quadrupole_coupling_size_MHz": 11.2, "highest_NQR_line_MHz": 3.24}, "As": {"Vzz_1e21_V_per_m2": -5.15, "asymmetry": 0.43, "Vzz_axis": "at 85° to its shortest bond (to Mn)", "isotope": "75As", "quadrupole_coupling_size_MHz": 38.8, "highest_NQR_line_MHz": 20.0}}}, "structure": {"cell": {"a": 6.769, "b": 13.741, "c": 6.166}, "sites": [["Na", "4a", 0, 0, 0.25], ["Na", "8j", 0.2053, 0.3155, 0], ["Mn", "4b", 0.5, 0, 0.25], ["As", "8j", 0.2018, 0.6057, 0]], "relaxed_in": "r²SCAN", "starting_structure": "a calculated one from the Alexandria database"}, "ground_state": {"method": "r²SCAN", "program": "dft", "energy_above_hull_meV_per_atom": 68, "magnetic_order": "ferromagnetic"}, "notes_on_the_results": {"notes": ["By Löwdin's projections, As's p orbital along the axis of Vzz holds 1.58 electrons, and the two across it 1.46 each on average. These counts move charge from anions to cations, so they compare only between sites with like neighbours, and to about 0.03 electron. In our tests an imbalance of under 0.2 electron followed the gradient poorly.", "At Na1, Na2 and Mn, a coarser mesh of k-points may change the gradient by up to a quarter, or by 0.04 × 10²¹ V/m² where it is small."]}, "run_times": {"this_property": ["r²SCAN single point with electric field gradients, 2 runs (12 atoms, spin-polarised): 46 s (768 k-points) and 48 s (320 k-points) on 16 vCPUs.", "r²SCAN single point (12 atoms, 320 k-points, spin-polarised): 53 s on 16 vCPUs (Intel Xeon).", "Together these used 39 vCPU-minutes."]}}